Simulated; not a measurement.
{"material": "amorphous Al₀.₈Sc₀.₂O₁.₅ on 4H-SiC", "family": "amorphous insulators on GaN and silicon carbide", "design": {"channel": "4H-SiC", "host": "Al", "guest": "Sc", "share": 0.2, "nitrogen": 0}, "what": "one periodic stack of amorphous Al₀.₈Sc₀.₂O₁.₅ and 4H-SiC(0001), with two interfaces", "formula": "Al35Sc9C120H24O78Si120", "method": "Quenched from the melt with the learned potential PET-MAD, and partly relaxed in r²SCAN with the channel's inner planes held. The barriers use this stack's line-up, HSE06 edges for the channel, and dielectric-dependent PBE0 edges for the vibrating glass. The channel is two mirrored halves, whose backs are capped with hydrogen and face each other across a gap.", "check_against_measurements": {"summary": "Barriers for holes were compared with 18 photoemission values from three groups, mostly of simple oxides on GaN. A change of insulator within one group's values was 0.63 eV off, against 1.03 eV for predicting no change, but among the metal oxides alone it was hardly better than predicting no change. Barriers for electrons failed the same check (1.6 eV off, no better than no change), and oxynitrides, the interface's own dipole and the other properties are unchecked.", "properties": {"barrier for holes": {"bar": "missed, with an error in a change of 0.63 eV, where 0.5 was allowed and predicting no change gives 1.03", "least_change_taken_as_resolved": "0.65 eV"}}, "failed": {"barrier for electrons": "an error in a change of 1.63 eV, against a bar of 0.50 and 1.60 for predicting no change"}}, "caveats": ["The hybrid's gaps of these glasses can miss those of real films by about 2 eV either way. Silica's is 9.9 eV against a measured 8.9 (Afanas'ev and Stesmans, 2000), and MgO's barriers on GaN are 2.3 eV for holes and 0.1 for electrons, against a measured 1.2 and 2.8 (Supardan and colleagues, 2019)."], "caution": "Some of these results are doubtful; see the notes after them.", "against_photoemission": "This very pair wasn't compared. In the check's Al₂O₃ on 4H-SiC, the insulator's conduction edge over the channel's valence edge is 0.82 eV below one group's measured value, and the barrier for holes is 0.71 eV above one group's measured value. This design may miss by another amount.", "quench_ps": 14.1, "barriers_ev": {"electrons": 1.46, "holes": 2.389}, "r2scan_gap_at_one_k_point_ev": 2.625, "largest_force_left_ev_angstrom": 0.038, "structure_from_learned_potential": {"lattice_angstrom": [[9.228, 5.328, 0.0], [-9.228, 5.328, 0.0], [0.0, 0.0, 44.379]], "sites_fractional": [["Si", 0.0032, 0.5019, 0.6174], ["Si", 0.1661, 0.8334, 0.6189], ["Si", 0.9969, 0.9975, 0.618], ["Si", 0.1696, 0.3387, 0.6182], ["Si", 0.3378, 0.6696, 0.6183], ["Si", 0.332, 0.1708, 0.6182], ["Si", 0.5014, 0.5009, 0.617], ["Si", 0.669, 0.8356, 0.6174], ["Si", 0.5006, 0.0036, 0.618], ["Si", 0.6692, 0.3359, 0.6169], ["Si", 0.8354, 0.6652, 0.6164], ["Si", 0.8336, 0.1695, 0.6178], ["C", 0.1705, 0.6696, 0.604], ["C", 0.3316, 0.0016, 0.6048], ["C", 0.1641, 0.1678, 0.6043], ["C", 0.3363, 0.503, 0.6033], ["C", 0.5017, 0.8361, 0.6041], ["C", 0.5008, 0.3344, 0.6036], ["C", 0.6684, 0.6673, 0.6034], ["C", 0.834, 0.002, 0.6037], ["C", 0.6667, 0.1686, 0.6029], ["C", 0.836, 0.5, 0.6028], ["C", 0.0011, 0.8335, 0.6034], ["C", 0.0021, 0.3352, 0.6039], ["Si", 0.1675, 0.6674, 0.5611], ["Si", 0.3327, 0.0001, 0.5614], ["Si", 0.1658, 0.1668, 0.5612], ["Si", 0.3338, 0.5006, 0.5608], ["Si", 0.5001, 0.8338, 0.5611], ["Si", 0.4999, 0.3332, 0.5608], ["Si", 0.6668, 0.6667, 0.5607], ["Si", 0.8334, 0.0004, 0.561], ["Si", 0.6665, 0.1669, 0.5607], ["Si", 0.8339, 0.4997, 0.5605], ["Si", 0.0005, 0.8334, 0.5608], ["Si", 0.0004, 0.3336, 0.561], ["C", 0.1667, 0.5, 0.5467], ["C", 0.3333, 0.8333, 0.5467], ["C", 0.1667, 1.0, 0.5467], ["C", 0.3333, 0.3333, 0.5467], ["C", 0.5, 0.6667, 0.5467], ["C", 0.5, 0.1667, 0.5467], ["C", 0.6667, 0.5, 0.5467], ["C", 0.8333, 0.8333, 0.5467], ["C", 0.6667, 1.0, 0.5467], ["C", 0.8333, 0.3333, 0.5467], ["C", 0.0, 0.6667, 0.5467], ["C", 0.0, 0.1667, 0.5467], ["Si", 0.1667, 0.5, 0.504], ["Si", 0.3333, 0.8333, 0.504], ["Si", 0.1667, 1.0, 0.504], ["Si", 0.3333, 0.3333, 0.504], ["Si", 0.5, 0.6667, 0.504], ["Si", 0.5, 0.1667, 0.504], ["Si", 0.6667, 0.5, 0.504], ["Si", 0.8333, 0.8333, 0.504], ["Si", 0.6667, 1.0, 0.504], ["Si", 0.8333, 0.3333, 0.504], ["Si", 0.0, 0.6667, 0.504], ["Si", 0.0, 0.1667, 0.504], ["C", 0.1667, 0.6667, 0.4898], ["C", 0.3333, 0.0, 0.4898], ["C", 0.1667, 0.1667, 0.4898], ["C", 0.3333, 0.5, 0.4898], ["C", 0.5, 0.8333, 0.4898], ["C", 0.5, 0.3333, 0.4898], ["C", 0.6667, 0.6667, 0.4898], ["C", 0.8333, 0.0, 0.4898], ["C", 0.6667, 0.1667, 0.4898], ["C", 0.8333, 0.5, 0.4898], ["C", 0.0, 0.8333, 0.4898], ["C", 0.0, 0.3333, 0.4898], ["Si", 0.1667, 0.6667, 0.4473], ["Si", 0.3333, 0.0, 0.4473], ["Si", 0.1667, 0.1667, 0.4473], ["Si", 0.3333, 0.5, 0.4473], ["Si", 0.5, 0.8333, 0.4473], ["Si", 0.5, 0.3333, 0.4473], ["Si", 0.6667, 0.6667, 0.4473], ["Si", 0.8333, 0.0, 0.4473], ["Si", 0.6667, 0.1667, 0.4473], ["Si", 0.8333, 0.5, 0.4473], ["Si", 0.0, 0.8333, 0.4473], ["Si", 0.0, 0.3333, 0.4473], ["C", 1.0, 0.5, 0.4332], ["C", 0.1667, 0.8333, 0.4332], ["C", 0.0, 0.0, 0.4332], ["C", 0.1667, 0.3333, 0.4332], ["C", 0.3333, 0.6667, 0.4332], ["C", 0.3333, 0.1667, 0.4332], ["C", 0.5, 0.5, 0.4332], ["C", 0.6667, 0.8333, 0.4332], ["C", 0.5, 1.0, 0.4332], ["C", 0.6667, 0.3333, 0.4332], ["C", 0.8333, 0.6667, 0.4332], ["C", 0.8333, 0.1667, 0.4332], ["Si", 1.0, 0.5, 0.3906], ["Si", 0.1667, 0.8333, 0.3906], ["Si", 0.0, 0.0, 0.3906], ["Si", 0.1667, 0.3333, 0.3906], ["Si", 0.3333, 0.6667, 0.3906], ["Si", 0.3333, 0.1667, 0.3906], ["Si", 0.5, 0.5, 0.3906], ["Si", 0.6667, 0.8333, 0.3906], ["Si", 0.5, 1.0, 0.3906], ["Si", 0.6667, 0.3333, 0.3906], ["Si", 0.8333, 0.6667, 0.3906], ["Si", 0.8333, 0.1667, 0.3906], ["C", 0.1667, 0.6667, 0.3764], ["C", 0.3333, 0.0, 0.3764], ["C", 0.1667, 0.1667, 0.3764], ["C", 0.3333, 0.5, 0.3764], ["C", 0.5, 0.8333, 0.3764], ["C", 0.5, 0.3333, 0.3764], ["C", 0.6667, 0.6667, 0.3764], ["C", 0.8333, 0.0, 0.3764], ["C", 0.6667, 0.1667, 0.3764], ["C", 0.8333, 0.5, 0.3764], ["C", 0.0, 0.8333, 0.3764], ["C", 0.0, 0.3333, 0.3764], ["H", 0.1667, 0.6667, 0.3522], ["H", 0.3333, 0.0, 0.3522], ["H", 0.1667, 0.1667, 0.3522], ["H", 0.3333, 0.5, 0.3522], ["H", 0.5, 0.8333, 0.3522], ["H", 0.5, 0.3333, 0.3522], ["H", 0.6667, 0.6667, 0.3522], ["H", 0.8333, 0.0, 0.3522], ["H", 0.6667, 0.1667, 0.3522], ["H", 0.8333, 0.5, 0.3522], ["H", 0.0, 0.8333, 0.3522], ["H", 0.0, 0.3333, 0.3522], ["Si", 0.0028, 0.5087, 0.9987], ["Si", 0.1705, 0.8382, 0.0004], ["Si", 0.0035, 0.0106, 0.0016], ["Si", 0.1717, 0.343, 0.0002], ["Si", 0.3353, 0.6716, 0.9989], ["Si", 0.3368, 0.1716, 0.9993], ["Si", 0.5016, 0.509, 0.9995], ["Si", 0.6682, 0.8386, 0.9992], ["Si", 0.5028, 0.0049, 0.0002], ["Si", 0.6667, 0.3381, 1.0], ["Si", 0.834, 0.675, 0.0007], ["Si", 0.837, 0.1738, 0.9998], ["C", 0.1699, 0.6715, 0.0139], ["C", 0.3362, 0.0049, 0.0142], ["C", 0.1717, 0.1752, 0.0141], ["C", 0.3353, 0.5069, 0.014], ["C", 0.5012, 0.8374, 0.0132], ["C", 0.5013, 0.3399, 0.0136], ["C", 0.6678, 0.6728, 0.0145], ["C", 0.8337, 0.0049, 0.0142], ["C", 0.6691, 0.172, 0.0138], ["C", 0.8344, 0.5057, 0.0133], ["C", 0.0033, 0.8407, 0.0139], ["C", 0.0034, 0.3411, 0.0137], ["Si", 0.1674, 0.6672, 0.0565], ["Si", 0.3339, 0.0008, 0.0567], ["Si", 0.1679, 0.1684, 0.0568], ["Si", 0.3334, 0.5011, 0.0567], ["Si", 0.4999, 0.8338, 0.0564], ["Si", 0.5001, 0.3346, 0.0564], ["Si", 0.6667, 0.6676, 0.0568], ["Si", 0.833, 0.0005, 0.0568], ["Si", 0.6671, 0.1675, 0.0566], ["Si", 0.8334, 0.5007, 0.0564], ["Si", 0.0006, 0.8345, 0.0568], ["Si", 0.0007, 0.3349, 0.0565], ["C", 0.1667, 0.5, 0.0708], ["C", 0.3333, 0.8333, 0.0708], ["C", 0.1667, 1.0, 0.0708], ["C", 0.3333, 0.3333, 0.0708], ["C", 0.5, 0.6667, 0.0708], ["C", 0.5, 0.1667, 0.0708], ["C", 0.6667, 0.5, 0.0708], ["C", 0.8333, 0.8333, 0.0708], ["C", 0.6667, 1.0, 0.0708], ["C", 0.8333, 0.3333, 0.0708], ["C", 0.0, 0.6667, 0.0708], ["C", 0.0, 0.1667, 0.0708], ["Si", 0.1667, 0.5, 0.1135], ["Si", 0.3333, 0.8333, 0.1135], ["Si", 0.1667, 1.0, 0.1135], ["Si", 0.3333, 0.3333, 0.1135], ["Si", 0.5, 0.6667, 0.1135], ["Si", 0.5, 0.1667, 0.1135], ["Si", 0.6667, 0.5, 0.1135], ["Si", 0.8333, 0.8333, 0.1135], ["Si", 0.6667, 1.0, 0.1135], ["Si", 0.8333, 0.3333, 0.1135], ["Si", 0.0, 0.6667, 0.1135], ["Si", 0.0, 0.1667, 0.1135], ["C", 0.1667, 0.6667, 0.1277], ["C", 0.3333, 0.0, 0.1277], ["C", 0.1667, 0.1667, 0.1277], ["C", 0.3333, 0.5, 0.1277], ["C", 0.5, 0.8333, 0.1277], ["C", 0.5, 0.3333, 0.1277], ["C", 0.6667, 0.6667, 0.1277], ["C", 0.8333, 0.0, 0.1277], ["C", 0.6667, 0.1667, 0.1277], ["C", 0.8333, 0.5, 0.1277], ["C", 0.0, 0.8333, 0.1277], ["C", 0.0, 0.3333, 0.1277], ["Si", 0.1667, 0.6667, 0.1702], ["Si", 0.3333, 0.0, 0.1702], ["Si", 0.1667, 0.1667, 0.1702], ["Si", 0.3333, 0.5, 0.1702], ["Si", 0.5, 0.8333, 0.1702], ["Si", 0.5, 0.3333, 0.1702], ["Si", 0.6667, 0.6667, 0.1702], ["Si", 0.8333, 0.0, 0.1702], ["Si", 0.6667, 0.1667, 0.1702], ["Si", 0.8333, 0.5, 0.1702], ["Si", 0.0, 0.8333, 0.1702], ["Si", 0.0, 0.3333, 0.1702], ["C", 1.0, 0.5, 0.1843], ["C", 0.1667, 0.8333, 0.1843], ["C", 0.0, 0.0, 0.1843], ["C", 0.1667, 0.3333, 0.1843], ["C", 0.3333, 0.6667, 0.1843], ["C", 0.3333, 0.1667, 0.1843], ["C", 0.5, 0.5, 0.1843], ["C", 0.6667, 0.8333, 0.1843], ["C", 0.5, 1.0, 0.1843], ["C", 0.6667, 0.3333, 0.1843], ["C", 0.8333, 0.6667, 0.1843], ["C", 0.8333, 0.1667, 0.1843], ["Si", 1.0, 0.5, 0.2269], ["Si", 0.1667, 0.8333, 0.2269], ["Si", 0.0, 0.0, 0.2269], ["Si", 0.1667, 0.3333, 0.2269], ["Si", 0.3333, 0.6667, 0.2269], ["Si", 0.3333, 0.1667, 0.2269], ["Si", 0.5, 0.5, 0.2269], ["Si", 0.6667, 0.8333, 0.2269], ["Si", 0.5, 1.0, 0.2269], ["Si", 0.6667, 0.3333, 0.2269], ["Si", 0.8333, 0.6667, 0.2269], ["Si", 0.8333, 0.1667, 0.2269], ["C", 0.1667, 0.6667, 0.2412], ["C", 0.3333, 0.0, 0.2412], ["C", 0.1667, 0.1667, 0.2412], ["C", 0.3333, 0.5, 0.2412], ["C", 0.5, 0.8333, 0.2412], ["C", 0.5, 0.3333, 0.2412], ["C", 0.6667, 0.6667, 0.2412], ["C", 0.8333, 0.0, 0.2412], ["C", 0.6667, 0.1667, 0.2412], ["C", 0.8333, 0.5, 0.2412], ["C", 0.0, 0.8333, 0.2412], ["C", 0.0, 0.3333, 0.2412], ["H", 0.1667, 0.6667, 0.2653], ["H", 0.3333, 0.0, 0.2653], ["H", 0.1667, 0.1667, 0.2653], ["H", 0.3333, 0.5, 0.2653], ["H", 0.5, 0.8333, 0.2653], ["H", 0.5, 0.3333, 0.2653], ["H", 0.6667, 0.6667, 0.2653], ["H", 0.8333, 0.0, 0.2653], ["H", 0.6667, 0.1667, 0.2653], ["H", 0.8333, 0.5, 0.2653], ["H", 0.0, 0.8333, 0.2653], ["H", 0.0, 0.3333, 0.2653], ["O", 0.8418, 0.8433, 0.9166], ["O", 0.8331, 0.5417, 0.7032], ["O", 0.8819, 0.3275, 0.7596], ["Al", 0.0351, 0.4856, 0.7389], ["Al", 0.5325, 0.5193, 0.895], ["Al", 0.8508, 0.9898, 0.8959], ["O", 0.7165, 0.1579, 0.7983], ["O", 0.7112, 0.9637, 0.7571], ["Al", 0.7295, 0.3141, 0.7796], ["O", 0.0181, 0.5156, 0.6545], ["O", 0.332, 0.1598, 0.8627], ["O", 0.1663, 0.9888, 0.9039], ["Al", 0.3452, 0.7148, 0.7728], ["Al", 0.6774, 0.5591, 0.8247], ["O", 0.0146, 0.1607, 0.7533], ["O", 0.3343, 0.666, 0.9608], ["O", 0.5101, 0.0205, 0.6547], ["Al", 0.0887, 0.0824, 0.7799], ["Sc", 0.1752, 0.6819, 0.9309], ["O", 0.3497, 0.1658, 0.9626], ["O", 0.1754, 0.1927, 0.6995], ["O", 0.5222, 0.6717, 0.9144], ["O", 0.215, 0.3511, 0.8593], ["O", 0.3164, 0.6719, 0.8521], ["Al", 0.5079, 0.199, 0.7195], ["O", 0.209, 0.5365, 0.7558], ["O", 0.212, 0.5283, 0.9098], ["Al", 0.8787, 0.6847, 0.7314], ["Al", 0.1697, 0.6949, 0.8369], ["Al", 0.9951, 0.6549, 0.6778], ["O", 0.5025, 0.4973, 0.6548], ["O", 0.9828, 0.9748, 0.6549], ["O", 0.0454, 0.3683, 0.7083], ["Sc", 0.0363, 0.8818, 0.9385], ["O", 0.1739, 0.3454, 0.9619], ["O", 0.0089, 0.1501, 0.9094], ["Al", 0.669, 0.1739, 0.669], ["Al", 0.5154, 0.6834, 0.6798], ["Al", 0.4999, 0.1677, 0.9459], ["O", 0.7342, 0.2519, 0.8569], ["O", 0.6555, 0.3262, 0.9626], ["O", 0.8468, 0.0166, 0.7026], ["Al", 0.4752, 0.8259, 0.8379], ["Sc", 0.5222, 0.8733, 0.9278], ["Al", 0.8523, 0.1331, 0.7745], ["O", 0.3575, 0.356, 0.7446], ["O", 0.1008, 0.931, 0.7707], ["O", 0.3201, 0.1837, 0.6548], ["O", 0.2635, 0.2047, 0.7963], ["O", 0.5437, 0.5033, 0.8564], ["O", 0.5225, 0.8327, 0.703], ["O", 0.6712, 0.8263, 0.6543], ["O", 0.672, 0.9478, 0.8419], ["Al", 0.673, 0.5079, 0.6813], ["Sc", 0.8276, 0.4998, 0.9339], ["O", 0.7708, 0.7183, 0.754], ["O", 0.3673, 0.3859, 0.9122], ["Al", 0.7006, 0.1954, 0.8961], ["O", 0.821, 0.1755, 0.6541], ["O", 0.0014, 0.6928, 0.9141], ["O", 0.5214, 0.1455, 0.9078], ["O", 0.3436, 0.0385, 0.7082], ["Sc", 0.2154, 0.2021, 0.8927], ["Al", 0.1937, 0.4983, 0.8703], ["O", 0.8335, 0.6028, 0.8528], ["Al", 0.3229, 0.9857, 0.8784], ["Sc", 0.3368, 0.843, 0.7023], ["Al", 0.6774, 0.9841, 0.7185], ["Al", 0.1481, 0.7995, 0.7676], ["O", 0.6752, 0.337, 0.6545], ["O", 0.1959, 0.7239, 0.7986], ["O", 0.1617, 0.8311, 0.8575], ["O", 0.6409, 0.1379, 0.7087], ["O", 0.0149, 0.0346, 0.9645], ["O", 0.4809, 0.7977, 0.8003], ["Al", 0.0092, 0.1899, 0.9475], ["Al", 0.656, 0.7683, 0.771], ["O", 0.7668, 0.4384, 0.8097], ["Sc", 0.3606, 0.3215, 0.8351], ["O", 0.8295, 0.6875, 0.9637], ["O", 0.154, 0.8268, 0.6567], ["O", 0.5083, 0.0137, 0.9626], ["O", 0.8556, 0.1783, 0.9634], ["Al", 0.3434, 0.3394, 0.6808], ["O", 0.1445, 0.643, 0.7002], ["O", 0.312, 0.8305, 0.748], ["O", 0.9022, 0.933, 0.8621], ["O", 0.6607, 0.8312, 0.9622], ["O", 0.5581, 0.2608, 0.7589], ["O", 0.1869, 0.3642, 0.655], ["O", 0.4612, 0.9851, 0.8489], ["O", 0.4981, 0.5318, 0.9631], ["Al", 0.3442, 0.5137, 0.9367], ["O", 0.838, 0.6505, 0.6534], ["O", 0.6818, 0.5508, 0.9163], ["O", 0.7157, 0.7412, 0.8113], ["O", 0.9253, 0.0528, 0.8026], ["O", 0.0023, 0.6389, 0.7505], ["Al", 0.0181, 0.1876, 0.7135], ["O", 0.168, 0.8337, 0.9635], ["Al", 0.1662, 0.4999, 0.6788], ["Al", 0.8311, 0.8537, 0.681], ["Al", 0.8103, 0.916, 0.8281], ["Sc", 0.1672, 0.013, 0.6842], ["O", 0.3459, 0.6668, 0.6559], ["Al", 0.6428, 0.0971, 0.834], ["Sc", 0.9694, 0.7843, 0.8759], ["O", 0.6745, 0.6764, 0.6944], ["O", 0.3455, 0.853, 0.9077], ["O", 0.479, 0.667, 0.7556], ["O", 0.5154, 0.3474, 0.6986], ["O", 0.9769, 0.8218, 0.7014], ["O", 0.5207, 0.4348, 0.8027], ["Al", 0.4272, 0.3122, 0.774], ["Al", 0.8497, 0.4432, 0.8459], ["O", 0.3509, 0.516, 0.6984], ["Al", 0.3463, 0.5066, 0.7389], ["Al", 0.6859, 0.6973, 0.9392], ["O", 0.8336, 0.3602, 0.9088], ["O", 0.7054, 0.0269, 0.9029], ["O", 0.0045, 0.5257, 0.9622], ["O", 0.0426, 0.5121, 0.851]]}, "structure_after_r2scan": {"lattice_angstrom": [[9.228, 5.328, 0.0], [-9.228, 5.328, 0.0], [0.0, 0.0, 44.379]], "sites_fractional": [["Si", 0.0006, 0.4978, 0.6172], ["Si", 0.1634, 0.8292, 0.6186], ["Si", 0.9939, 0.9928, 0.6181], ["Si", 0.1665, 0.3342, 0.6181], ["Si", 0.3353, 0.665, 0.6184], ["Si", 0.329, 0.1661, 0.6182], ["Si", 0.4984, 0.4965, 0.617], ["Si", 0.666, 0.8311, 0.6175], ["Si", 0.4988, 0.0002, 0.6179], ["Si", 0.6667, 0.3322, 0.6169], ["Si", 0.8329, 0.6621, 0.6163], ["Si", 0.8313, 0.1659, 0.6178], ["C", 0.1682, 0.6658, 0.6041], ["C", 0.3298, 0.9981, 0.6048], ["C", 0.1617, 0.1639, 0.6043], ["C", 0.3337, 0.4989, 0.6032], ["C", 0.4994, 0.8326, 0.6042], ["C", 0.4984, 0.3306, 0.6037], ["C", 0.6657, 0.6637, 0.6034], ["C", 0.8316, 0.9985, 0.6039], ["C", 0.6651, 0.1657, 0.6028], ["C", 0.8336, 0.497, 0.6029], ["C", 0.9989, 0.8301, 0.6032], ["C", 0.9996, 0.3316, 0.6037], ["Si", 0.1673, 0.6668, 0.5612], ["Si", 0.3323, 0.9995, 0.5615], ["Si", 0.1652, 0.166, 0.5613], ["Si", 0.3334, 0.4999, 0.5609], ["Si", 0.4998, 0.8331, 0.5612], ["Si", 0.4995, 0.3326, 0.5609], ["Si", 0.6663, 0.666, 0.5608], ["Si", 0.8331, 0.9999, 0.5611], ["Si", 0.6663, 0.1665, 0.5607], ["Si", 0.8335, 0.4992, 0.5606], ["Si", 0.0001, 0.8328, 0.5608], ["Si", 1.0, 0.3329, 0.5611], ["C", 0.1667, 0.5, 0.5467], ["C", 0.3333, 0.8333, 0.5467], ["C", 0.1667, 1.0, 0.5467], ["C", 0.3333, 0.3333, 0.5467], ["C", 0.5, 0.6667, 0.5467], ["C", 0.5, 0.1667, 0.5467], ["C", 0.6667, 0.5, 0.5467], ["C", 0.8333, 0.8333, 0.5467], ["C", 0.6667, 1.0, 0.5467], ["C", 0.8333, 0.3333, 0.5467], ["C", 0.0, 0.6667, 0.5467], ["C", 0.0, 0.1667, 0.5467], ["Si", 0.1667, 0.5, 0.504], ["Si", 0.3333, 0.8333, 0.504], ["Si", 0.1667, 1.0, 0.504], ["Si", 0.3333, 0.3333, 0.504], ["Si", 0.5, 0.6667, 0.504], ["Si", 0.5, 0.1667, 0.504], ["Si", 0.6667, 0.5, 0.504], ["Si", 0.8333, 0.8333, 0.504], ["Si", 0.6667, 1.0, 0.504], ["Si", 0.8333, 0.3333, 0.504], ["Si", 0.0, 0.6667, 0.504], ["Si", 0.0, 0.1667, 0.504], ["C", 0.1667, 0.6667, 0.4898], ["C", 0.3333, 0.0, 0.4898], ["C", 0.1667, 0.1667, 0.4898], ["C", 0.3333, 0.5, 0.4898], ["C", 0.5, 0.8333, 0.4898], ["C", 0.5, 0.3333, 0.4898], ["C", 0.6667, 0.6667, 0.4898], ["C", 0.8333, 0.0, 0.4898], ["C", 0.6667, 0.1667, 0.4898], ["C", 0.8333, 0.5, 0.4898], ["C", 0.0, 0.8333, 0.4898], ["C", 0.0, 0.3333, 0.4898], ["Si", 0.1667, 0.6667, 0.4473], ["Si", 0.3333, 0.0, 0.4473], ["Si", 0.1667, 0.1667, 0.4473], ["Si", 0.3333, 0.5, 0.4473], ["Si", 0.5, 0.8333, 0.4473], ["Si", 0.5, 0.3333, 0.4473], ["Si", 0.6667, 0.6667, 0.4473], ["Si", 0.8333, 0.0, 0.4473], ["Si", 0.6667, 0.1667, 0.4473], ["Si", 0.8333, 0.5, 0.4473], ["Si", 0.0, 0.8333, 0.4473], ["Si", 0.0, 0.3333, 0.4473], ["C", 1.0, 0.5, 0.4332], ["C", 0.1667, 0.8333, 0.4332], ["C", 0.0, 0.0, 0.4332], ["C", 0.1667, 0.3333, 0.4332], ["C", 0.3333, 0.6667, 0.4332], ["C", 0.3333, 0.1667, 0.4332], ["C", 0.5, 0.5, 0.4332], ["C", 0.6667, 0.8333, 0.4332], ["C", 0.5, 1.0, 0.4332], ["C", 0.6667, 0.3333, 0.4332], ["C", 0.8333, 0.6667, 0.4332], ["C", 0.8333, 0.1667, 0.4332], ["Si", 1.0, 0.5, 0.3906], ["Si", 0.1667, 0.8333, 0.3906], ["Si", 0.0, 0.0, 0.3906], ["Si", 0.1667, 0.3333, 0.3906], ["Si", 0.3333, 0.6667, 0.3906], ["Si", 0.3333, 0.1667, 0.3906], ["Si", 0.5, 0.5, 0.3906], ["Si", 0.6667, 0.8333, 0.3906], ["Si", 0.5, 1.0, 0.3906], ["Si", 0.6667, 0.3333, 0.3906], ["Si", 0.8333, 0.6667, 0.3906], ["Si", 0.8333, 0.1667, 0.3906], ["C", 0.1667, 0.6667, 0.3764], ["C", 0.3333, 0.0, 0.3764], ["C", 0.1667, 0.1667, 0.3764], ["C", 0.3333, 0.5, 0.3764], ["C", 0.5, 0.8333, 0.3764], ["C", 0.5, 0.3333, 0.3764], ["C", 0.6667, 0.6667, 0.3764], ["C", 0.8333, 0.0, 0.3764], ["C", 0.6667, 0.1667, 0.3764], ["C", 0.8333, 0.5, 0.3764], ["C", 0.0, 0.8333, 0.3764], ["C", 0.0, 0.3333, 0.3764], ["H", 0.1667, 0.6667, 0.3522], ["H", 0.3333, 0.0, 0.3522], ["H", 0.1667, 0.1667, 0.3522], ["H", 0.3333, 0.5, 0.3522], ["H", 0.5, 0.8333, 0.3522], ["H", 0.5, 0.3333, 0.3522], ["H", 0.6667, 0.6667, 0.3522], ["H", 0.8333, 0.0, 0.3522], ["H", 0.6667, 0.1667, 0.3522], ["H", 0.8333, 0.5, 0.3522], ["H", 0.0, 0.8333, 0.3522], ["H", 0.0, 0.3333, 0.3522], ["Si", 0.0001, 0.5028, 0.9985], ["Si", 0.1689, 0.8332, 0.0002], ["Si", 0.0022, 0.0052, 0.0016], ["Si", 0.17, 0.3374, 0.0004], ["Si", 0.3332, 0.6664, 0.9989], ["Si", 0.3359, 0.167, 0.9993], ["Si", 0.5001, 0.5043, 0.9997], ["Si", 0.6662, 0.8338, 0.9993], ["Si", 0.5012, 0.9996, 0.0005], ["Si", 0.6661, 0.3335, 0.0], ["Si", 0.8314, 0.6691, 0.0008], ["Si", 0.8361, 0.1694, 0.9996], ["C", 0.1677, 0.6666, 0.0137], ["C", 0.3346, 0.0003, 0.0142], ["C", 0.1706, 0.1705, 0.0141], ["C", 0.3338, 0.5022, 0.0141], ["C", 0.4995, 0.8328, 0.0134], ["C", 0.5006, 0.3361, 0.0135], ["C", 0.6664, 0.6687, 0.0146], ["C", 0.8326, 0.0007, 0.0141], ["C", 0.6682, 0.1676, 0.0138], ["C", 0.833, 0.5013, 0.0134], ["C", 0.0015, 0.8358, 0.0137], ["C", 0.0021, 0.3368, 0.0137], ["Si", 0.167, 0.6662, 0.0564], ["Si", 0.3335, 0.9999, 0.0567], ["Si", 0.1679, 0.1676, 0.0568], ["Si", 0.333, 0.5003, 0.0567], ["Si", 0.4995, 0.8329, 0.0564], ["Si", 0.5, 0.334, 0.0564], ["Si", 0.6664, 0.6669, 0.0568], ["Si", 0.8326, 0.9997, 0.0566], ["Si", 0.6671, 0.1668, 0.0566], ["Si", 0.833, 0.4998, 0.0564], ["Si", 0.0002, 0.8338, 0.0567], ["Si", 0.0005, 0.3343, 0.0564], ["C", 0.1667, 0.5, 0.0708], ["C", 0.3333, 0.8333, 0.0708], ["C", 0.1667, 1.0, 0.0708], ["C", 0.3333, 0.3333, 0.0708], ["C", 0.5, 0.6667, 0.0708], ["C", 0.5, 0.1667, 0.0708], ["C", 0.6667, 0.5, 0.0708], ["C", 0.8333, 0.8333, 0.0708], ["C", 0.6667, 1.0, 0.0708], ["C", 0.8333, 0.3333, 0.0708], ["C", 0.0, 0.6667, 0.0708], ["C", 0.0, 0.1667, 0.0708], ["Si", 0.1667, 0.5, 0.1135], ["Si", 0.3333, 0.8333, 0.1135], ["Si", 0.1667, 1.0, 0.1135], ["Si", 0.3333, 0.3333, 0.1135], ["Si", 0.5, 0.6667, 0.1135], ["Si", 0.5, 0.1667, 0.1135], ["Si", 0.6667, 0.5, 0.1135], ["Si", 0.8333, 0.8333, 0.1135], ["Si", 0.6667, 1.0, 0.1135], ["Si", 0.8333, 0.3333, 0.1135], ["Si", 0.0, 0.6667, 0.1135], ["Si", 0.0, 0.1667, 0.1135], ["C", 0.1667, 0.6667, 0.1277], ["C", 0.3333, 0.0, 0.1277], ["C", 0.1667, 0.1667, 0.1277], ["C", 0.3333, 0.5, 0.1277], ["C", 0.5, 0.8333, 0.1277], ["C", 0.5, 0.3333, 0.1277], ["C", 0.6667, 0.6667, 0.1277], ["C", 0.8333, 0.0, 0.1277], ["C", 0.6667, 0.1667, 0.1277], ["C", 0.8333, 0.5, 0.1277], ["C", 0.0, 0.8333, 0.1277], ["C", 0.0, 0.3333, 0.1277], ["Si", 0.1667, 0.6667, 0.1702], ["Si", 0.3333, 0.0, 0.1702], ["Si", 0.1667, 0.1667, 0.1702], ["Si", 0.3333, 0.5, 0.1702], ["Si", 0.5, 0.8333, 0.1702], ["Si", 0.5, 0.3333, 0.1702], ["Si", 0.6667, 0.6667, 0.1702], ["Si", 0.8333, 0.0, 0.1702], ["Si", 0.6667, 0.1667, 0.1702], ["Si", 0.8333, 0.5, 0.1702], ["Si", 0.0, 0.8333, 0.1702], ["Si", 0.0, 0.3333, 0.1702], ["C", 1.0, 0.5, 0.1843], ["C", 0.1667, 0.8333, 0.1843], ["C", 0.0, 0.0, 0.1843], ["C", 0.1667, 0.3333, 0.1843], ["C", 0.3333, 0.6667, 0.1843], ["C", 0.3333, 0.1667, 0.1843], ["C", 0.5, 0.5, 0.1843], ["C", 0.6667, 0.8333, 0.1843], ["C", 0.5, 1.0, 0.1843], ["C", 0.6667, 0.3333, 0.1843], ["C", 0.8333, 0.6667, 0.1843], ["C", 0.8333, 0.1667, 0.1843], ["Si", 1.0, 0.5, 0.2269], ["Si", 0.1667, 0.8333, 0.2269], ["Si", 0.0, 0.0, 0.2269], ["Si", 0.1667, 0.3333, 0.2269], ["Si", 0.3333, 0.6667, 0.2269], ["Si", 0.3333, 0.1667, 0.2269], ["Si", 0.5, 0.5, 0.2269], ["Si", 0.6667, 0.8333, 0.2269], ["Si", 0.5, 1.0, 0.2269], ["Si", 0.6667, 0.3333, 0.2269], ["Si", 0.8333, 0.6667, 0.2269], ["Si", 0.8333, 0.1667, 0.2269], ["C", 0.1667, 0.6667, 0.2412], ["C", 0.3333, 0.0, 0.2412], ["C", 0.1667, 0.1667, 0.2412], ["C", 0.3333, 0.5, 0.2412], ["C", 0.5, 0.8333, 0.2412], ["C", 0.5, 0.3333, 0.2412], ["C", 0.6667, 0.6667, 0.2412], ["C", 0.8333, 0.0, 0.2412], ["C", 0.6667, 0.1667, 0.2412], ["C", 0.8333, 0.5, 0.2412], ["C", 0.0, 0.8333, 0.2412], ["C", 0.0, 0.3333, 0.2412], ["H", 0.1667, 0.6667, 0.2653], ["H", 0.3333, 0.0, 0.2653], ["H", 0.1667, 0.1667, 0.2653], ["H", 0.3333, 0.5, 0.2653], ["H", 0.5, 0.8333, 0.2653], ["H", 0.5, 0.3333, 0.2653], ["H", 0.6667, 0.6667, 0.2653], ["H", 0.8333, 0.0, 0.2653], ["H", 0.6667, 0.1667, 0.2653], ["H", 0.8333, 0.5, 0.2653], ["H", 0.0, 0.8333, 0.2653], ["H", 0.0, 0.3333, 0.2653], ["O", 0.8323, 0.8291, 0.9171], ["O", 0.8257, 0.5278, 0.7023], ["O", 0.8676, 0.3046, 0.7618], ["Al", 0.0193, 0.4583, 0.7415], ["Al", 0.5235, 0.505, 0.8952], ["Al", 0.8463, 0.9766, 0.8962], ["O", 0.6958, 0.1249, 0.7981], ["O", 0.6996, 0.9387, 0.7566], ["Al", 0.7146, 0.2894, 0.7826], ["O", 0.0123, 0.5073, 0.6543], ["O", 0.323, 0.1362, 0.8635], ["O", 0.1509, 0.9672, 0.9036], ["Al", 0.3324, 0.6928, 0.7735], ["Al", 0.6673, 0.531, 0.8256], ["O", 0.0012, 0.1396, 0.7537], ["O", 0.3299, 0.6579, 0.9608], ["O", 0.5092, 0.0174, 0.6544], ["Al", 0.0734, 0.0585, 0.7802], ["Sc", 0.1695, 0.6699, 0.9312], ["O", 0.3505, 0.1607, 0.9628], ["O", 0.1663, 0.1801, 0.6994], ["O", 0.5137, 0.6598, 0.9144], ["O", 0.204, 0.3268, 0.8607], ["O", 0.3, 0.6441, 0.8529], ["Al", 0.5002, 0.1857, 0.7199], ["O", 0.1966, 0.5141, 0.7568], ["O", 0.2019, 0.5113, 0.9109], ["Al", 0.87, 0.6651, 0.7312], ["Al", 0.1508, 0.6646, 0.8375], ["Al", 0.9903, 0.6466, 0.6776], ["O", 0.4967, 0.4892, 0.6548], ["O", 0.9779, 0.9651, 0.6549], ["O", 0.0344, 0.3538, 0.7092], ["Sc", 0.0248, 0.8651, 0.939], ["O", 0.1722, 0.3374, 0.9621], ["O", 0.0046, 0.1373, 0.9097], ["Al", 0.6663, 0.1684, 0.6693], ["Al", 0.5075, 0.6703, 0.6795], ["Al", 0.4999, 0.1601, 0.9466], ["O", 0.7246, 0.2142, 0.8563], ["O", 0.6573, 0.3198, 0.9625], ["O", 0.8395, 0.0023, 0.7024], ["Al", 0.4579, 0.7957, 0.8389], ["Sc", 0.5177, 0.8654, 0.9282], ["Al", 0.8361, 0.1065, 0.775], ["O", 0.3438, 0.3355, 0.7456], ["O", 0.0839, 0.9057, 0.7711], ["O", 0.3141, 0.1747, 0.6549], ["O", 0.2488, 0.1798, 0.7967], ["O", 0.5321, 0.4788, 0.8571], ["O", 0.5137, 0.8179, 0.703], ["O", 0.6661, 0.8165, 0.6544], ["O", 0.6539, 0.9142, 0.843], ["Al", 0.6642, 0.494, 0.6811], ["Sc", 0.8202, 0.4912, 0.9331], ["O", 0.7561, 0.6885, 0.7539], ["O", 0.3608, 0.3732, 0.9131], ["Al", 0.6969, 0.1825, 0.8955], ["O", 0.8181, 0.1715, 0.6542], ["O", 0.9936, 0.6784, 0.9147], ["O", 0.5271, 0.1398, 0.9094], ["O", 0.3362, 0.0255, 0.7088], ["Sc", 0.2114, 0.1845, 0.8938], ["Al", 0.1797, 0.4732, 0.8715], ["O", 0.8234, 0.5845, 0.8544], ["Al", 0.3056, 0.9578, 0.877], ["Sc", 0.3291, 0.829, 0.7038], ["Al", 0.6695, 0.9675, 0.7182], ["Al", 0.1335, 0.7754, 0.7685], ["O", 0.6709, 0.3322, 0.6547], ["O", 0.1781, 0.6971, 0.7994], ["O", 0.1469, 0.8048, 0.8577], ["O", 0.6349, 0.1256, 0.709], ["O", 0.0129, 0.0258, 0.9644], ["O", 0.4639, 0.7725, 0.8013], ["Al", 0.0081, 0.1799, 0.9477], ["Al", 0.6451, 0.7428, 0.7706], ["O", 0.7467, 0.406, 0.8143], ["Sc", 0.3485, 0.2979, 0.8355], ["O", 0.8231, 0.6761, 0.9636], ["O", 0.1486, 0.8203, 0.6563], ["O", 0.5057, 0.0053, 0.963], ["O", 0.856, 0.174, 0.9631], ["Al", 0.3342, 0.3276, 0.6807], ["O", 0.1416, 0.6358, 0.6992], ["O", 0.2986, 0.8095, 0.7493], ["O", 0.8928, 0.916, 0.8623], ["O", 0.6556, 0.8233, 0.9622], ["O", 0.5466, 0.2405, 0.7599], ["O", 0.1805, 0.3556, 0.655], ["O", 0.4445, 0.9561, 0.8491], ["O", 0.4968, 0.527, 0.9632], ["Al", 0.3377, 0.5019, 0.9372], ["O", 0.8344, 0.6485, 0.6534], ["O", 0.674, 0.5404, 0.9167], ["O", 0.7038, 0.7143, 0.8114], ["O", 0.9087, 0.0256, 0.8028], ["O", 0.9903, 0.6147, 0.7505], ["Al", 0.0085, 0.1719, 0.7139], ["O", 0.1636, 0.8246, 0.9634], ["Al", 0.1571, 0.4883, 0.6792], ["Al", 0.8241, 0.8379, 0.6803], ["Al", 0.7948, 0.8879, 0.8285], ["Sc", 0.1612, 0.0015, 0.6839], ["O", 0.3432, 0.6571, 0.6558], ["Al", 0.6258, 0.0632, 0.834], ["Sc", 0.957, 0.7667, 0.8763], ["O", 0.6665, 0.6632, 0.6944], ["O", 0.3389, 0.8414, 0.9078], ["O", 0.4668, 0.6465, 0.7559], ["O", 0.5071, 0.3342, 0.6989], ["O", 0.9715, 0.8066, 0.7017], ["O", 0.5065, 0.41, 0.8035], ["Al", 0.4133, 0.2892, 0.7745], ["Al", 0.8333, 0.4157, 0.8539], ["O", 0.3409, 0.5011, 0.6988], ["Al", 0.3345, 0.4866, 0.7392], ["Al", 0.6753, 0.6848, 0.9398], ["O", 0.8199, 0.3712, 0.8992], ["O", 0.7046, 0.0179, 0.904], ["O", 0.9961, 0.5134, 0.9617], ["O", 0.0294, 0.4858, 0.8528]]}, "definitions": "The barrier for holes is the channel's valence edge less the insulator's, and that for electrons is the insulator's conduction edge less the channel's. By our own rule, the glass's valence edge passes over one filled level for every 20 anions, which in oxides usually puts it 0.2 to 0.7 eV under the highest, and with nitrogen can put it further. Its conduction edge passes over up to as many empty levels that are spread over fewer than ten atoms.", "notes_on_the_results": {"known_limit": "Against 12 measured cases on GaN and SiC, ten of this method's conduction edges were within about 0.8 eV, as often high as low. MgO's was about 3 eV too low, and that of an oxide of Al and Ti 1.5 eV too high. So a change in the barrier for electrons between insulators was no better than predicting none. "}, "run_times": ["r²SCAN and HSE06 on the channel's crystal (8 atoms): 8 s on 16 vCPUs (Intel Xeon).", "melt, quench and vibrations of the glass with PET-MAD, 6 runs (125 atoms): 2,991 to 3,122 s each on 4 vCPUs (AMD EPYC).", "r²SCAN relaxation of the glass in the DFT code, 6 runs (125 atoms): 108 to 453 s each on 16 vCPUs (AMD EPYC, Intel Xeon).", "levels of the glass in the DFT code, once with HSE06 and twice with dielectric-dependent PBE0, 6 runs (125 atoms): 178 to 411 s each on 16 vCPUs (AMD EPYC, Intel Xeon).", "melt and quench of the insulator on the channel with PET-MAD, 10 runs (290 atoms): 702 to 3,995 s each on 16 vCPUs (AMD EPYC, Intel Xeon).", "r²SCAN relaxation of the stack in the DFT code, 10 runs (386 atoms): 147 to 350 s each on 16 vCPUs (AMD EPYC, Intel Xeon)."]}